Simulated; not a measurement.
{"formula": "LiAg2Ge", "space_group": "Fm-3m", "property": "plasma frequency and Fermi velocity", "method": {"name": "r²SCAN", "program": "The DFT code and BoltzTraP2 26.3.1", "known_error": "In our tests on 28 metals, its plasma frequencies missed the measured ones by 13% in the median and were mostly too high, most of all in the magnets Fe and FeSn, at 1.7 and 2.6 times the measured."}, "notes": ["BoltzTraP2 interpolated the bands from 120 irreducible k-points. The sums over the Fermi surface are at 300 K, without spin–orbit coupling. The plasma frequency is Drude's, unscreened. All electrons are taken to have one mean free path λ, which isn't calculated. Correlations that make electrons heavier are left out."], "structure": {"cell": {"a": 6.361}, "sites": [["Li", "4a", 0, 0, 0], ["Ag", "8c", 0.25, 0.25, 0.25], ["Ge", "4b", 0.5, 0.5, 0.5]], "relaxed_in": "r²SCAN", "starting_structure": "a measured one from the Crystallography Open Database"}, "values": {"plasma_frequency_eV": 6.81, "rms_fermi_velocity_1e5_m_per_s": 11.0, "resistivity_times_mean_free_path_1e-16_ohm_m2": 11.8}, "ground_state": {"method": "r²SCAN", "program": "dft", "energy_above_hull_meV_per_atom": 48, "magnetic_order": "none"}, "notes_on_the_results": {"notes": ["On their own k-mesh, these sums have 0.24 states per eV and atom at the Fermi level."]}, "run_times": {"this_property": ["r²SCAN single point with band energies, 3 runs (4 atoms, 9×9×9 k-mesh): from 6 s (bands at 56 k-points) to 10 s (bands at 320 k-points) on 4 vCPUs (AMD EPYC), summing to 22 s.", "BoltzTraP2, band interpolation and Boltzmann transport, 2 runs (4 atoms, 3 bands): 6 s (120 irreducible k-points) and 7 s (56 irreducible k-points) on 4 vCPUs (AMD EPYC).", "Together these used 2.3 vCPU-minutes."]}}